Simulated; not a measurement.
{"layers_of": "SiH3", "formula": "SiH3", "series": "Only the coverage changes.", "face": "TiSi(210)", "about": "Part of a network of reactions for the thermal atomic layer deposition of TiSi on itself. The slab was cut from the crystal at rev-vdW-DF2's lattice (a = 6.520, b = 3.632, c = 4.994 Å), and is 8.2 Å thick, with its lowest 56% of atoms held and Si outermost. In rev-vdW-DF2 it had the lowest surface energy of 38 endings of 9 low-index faces that aren't polar, each in its smallest cell, at chemical potentials midway between those of the film's equilibria with its two neighbouring solids. In rev-vdW-DF2's tests of this slab with Cl, CO and an adatom, a finer k-mesh than the energies' moved an energy of adsorption by up to 0.005 eV (0.3%), a wider cell (where the site was the same) by 0.006 eV (0.4%), and more held layers by 0.03 eV (1.6%), where the percentages are of those energies' mean size.", "method": "Plane-wave PAW DFT in our DFT code. rev-vdW-DF2 made the structures and vibrations, from starts that learned potentials proposed, and r²SCAN+rVV10, optB88-vdW and RPBE are single points on those structures. optB88-vdW is close kin to rev-vdW-DF2, so their agreement shows little. RPBE has no dispersion, so it binds large fragments too weakly, to the slab and to each other. A star marks what is adsorbed. Energies are electronic, with no zero-point energy unless they say so. PET-MAD ran with D3 dispersion. The slab is Ti32Si32, with its lowest 36 atoms held, in a cell of 0.97 nm² by 25 Å, with a dipole correction. Its k-mesh is 2×2 shifted for structures and 3×3 shifted for energies, which are extrapolated from a Gaussian smearing of 0.2 eV. Each energy had a search for lower electronic states. rev-vdW-DF2's also tested for a magnet, and the other methods have spin only where it found one. Each layer is the lowest that was found with every copy whole and touching the slab, and with no atom of the slab over about 1.8 Å from its site. It has to repeat with the cell, so an order that doesn't fit is missed. Copies may not come within bonding distance, of about 1.25 single bonds, except by metal, Si or B atoms, or as bare P. Nothing here tests a layer against breaking up, or against a compound of the film.", "known_errors": ["Against 9 binding energies of H, O and small molecules on Ru, Rh and Ir, derived from measurements, the mean absolute error was 0.33 eV (29% of the mean size) in rev-vdW-DF2, 0.49 (43%) in r²SCAN+rVV10, 0.33 (29%) in optB88-vdW and 0.29 (25%) in RPBE. In rev-vdW-DF2, all of them were too strong. RPBE's error is mostly that of NH₃ and two alkanes, which it binds too weakly or not at all. In rev-vdW-DF2, 7 differences between them of over 0.2 eV (0.61 on average) were 25% off, and 100% had the right sign. So rev-vdW-DF2 missed our pass mark (0.2 eV and 25%, with differences under 50% off and 85% right in sign). Trends between faces are barely tested. No measured case had a halogen, a precursor or a large ligand, or was on Mo or a compound.", "Against the 7 densest layers seen in vacuum on Ru and Rh, the mean absolute error was 0.10 of a layer (17% of the mean size) in rev-vdW-DF2, 0.14 (23%) in r²SCAN+rVV10, 0.10 (17%) in optB88-vdW and 0.08 (14%) in RPBE. Ours end where one more molecule binds by under 30 kT, partly at assumed temperatures, and Cl's and Br's were 56% and 31% too dense in rev-vdW-DF2, though slow sticking may limit the measured ones. Against 2 measured falls of binding with coverage on Ru, the mean absolute error was 0.18 eV (41% of the mean size) in rev-vdW-DF2, 0.15 (34%) in r²SCAN+rVV10, 0.18 (40%) in optB88-vdW and 0.07 (16%) in RPBE. So rev-vdW-DF2 met our pass mark (20% in the layers, and 0.2 eV and 50% in the falls). No measured case was of a large ligand, or on Mo or a compound.", "For 42 random fragments and faces, a search twice as long from another seed differed by 0.010 eV a copy on average over 216 counts (4% of their mean change with coverage), and 0.24 at worst, where no atom of the slab had moved by over 0.8 Å. Where one had, it was 0.037 eV a copy on average over 69 counts (11% of their mean change with coverage), and 0.23 at worst.", "In 54 random cases with no spin in the narrower cells, VASP's r²SCAN+rVV10 gave the changes in a copy's mean energy with coverage within 0.011 eV of this program's on average (2.4% of their mean size), and 0.05 eV at worst."], "search": "At each count the learned potential PET-MAD began 80 to 112 relaxations, of ordered and random arrangements and of changes to the lowest. Another learned potential also ranked the lowest, with short anneals. DFT relaxed up to 5 of each count, and a lower one may exist.", "reaction": "SiH4(g) → SiH3* + 0.5 H2(g)", "how_to_read": "A further copy's energy is the mean for those added since the row before. Structures have z from the clean slab's highest atom, and leave out H. Distances between copies leave out H. Only the last listed copy vibrates, with everything else still, and it needn't be a typical one.", "clean_face_in_rev-vdW-DF2": {"sides_Å": [[10.96, 0.0], [-4.55, 8.89]], "repeats_of_its_smallest_cell": 2, "work_function_eV": 4.59, "highest_atoms_Å": "Si 6.18 3.92 -0.66; Si 3.90 8.36 -0.66; Si 1.31 2.72 -0.66; Si -0.97 7.17 -0.66; Ti 3.59 3.91 -0.83; Ti 1.31 8.36 -0.83; Ti -0.22 0.63 -0.83; Ti -2.49 5.07 -0.83; Ti 5.59 6.35 -0.42; Ti 7.86 1.90 -0.42; Ti 0.66 5.27 -0.41; Ti 2.94 0.82 -0.42; Si 2.96 6.28 0.00; Si 5.24 1.83 0.00; Si -0.94 3.18 0.00; Si -3.21 7.63 0.00"}, "layers": [{"copies": 1, "per_nm²": 1.0, "each_further_copy_eV": {"rev-vdW-DF2": -0.96, "r²SCAN+rVV10": -1.01, "optB88-vdW": -0.84, "RPBE": -0.37, "range": "0.64 eV, 81% of their mean size (0.17 eV without RPBE)", "signs": "agree"}, "in_rev-vdW-DF2": {"copies_by_their_bonds": {"H to 1 Ti (×2); Si to 1 Si and 2 Ti": 1}, "bonds_to_the_slab_Å": {"H–Ti": "1.95 to 2.01", "Si–Si": "2.33", "Si–Ti": "2.62 to 2.63"}, "mean_bader_charge_e": -0.44, "work_function_eV": 4.35, "largest_move_of_a_slab_atom_Å": 0.18, "the_last_copy's_wavenumbers_cm-1": "159 193 304 441 477 522 628 1152 1206 1557 1667 2146", "structure_Å": "Si 3.76 2.51 1.46"}}, {"copies": 2, "per_nm²": 2.1, "each_further_copy_eV": {"rev-vdW-DF2": -1.04, "r²SCAN+rVV10": -1.1, "optB88-vdW": -0.91, "RPBE": -0.42, "range": "0.68 eV, 78% of their mean size (0.19 eV without RPBE)", "signs": "agree"}, "mean_of_all_copies_eV": {"rev-vdW-DF2": -1.0, "r²SCAN+rVV10": -1.05, "optB88-vdW": -0.88, "RPBE": -0.4}, "in_rev-vdW-DF2": {"copies_by_their_bonds": {"H to 1 Ti (×2); Si to 1 Si and 2 Ti": 2}, "bonds_to_the_slab_Å": {"H–Ti": "1.92 to 1.97", "Si–Si": "2.32", "Si–Ti": "2.61"}, "to_the_nearest_other_copy_Å": "4.99", "mean_bader_charge_e": -0.48, "work_function_eV": 4.22, "largest_move_of_a_slab_atom_Å": 0.18, "the_last_copy's_wavenumbers_cm-1": "153 203 315 410 477 512 633 1212 1275 1503 1600 2139", "structure_Å": "Si 3.75 2.49 1.45; Si 1.48 6.94 1.45"}}, {"copies": 3, "per_nm²": 3.1, "each_further_copy_eV": {"rev-vdW-DF2": -0.99, "r²SCAN+rVV10": -1.02, "optB88-vdW": -0.87, "RPBE": -0.36, "range": "0.66 eV, 81% of their mean size (0.15 eV without RPBE)", "signs": "agree"}, "mean_of_all_copies_eV": {"rev-vdW-DF2": -1.0, "r²SCAN+rVV10": -1.04, "optB88-vdW": -0.87, "RPBE": -0.38}, "in_rev-vdW-DF2": {"copies_by_their_bonds": {"H to 1 Ti (×2); Si to 1 Si and 2 Ti": 3}, "bonds_to_the_slab_Å": {"H–Ti": "1.91 to 1.99", "Si–Si": "2.32 to 2.34", "Si–Ti": "2.59 to 2.61"}, "to_the_nearest_other_copy_Å": "4.98 to 5.04", "mean_bader_charge_e": -0.48, "work_function_eV": 4.08, "largest_move_of_a_slab_atom_Å": 0.21, "the_last_copy's_wavenumbers_cm-1": "150 204 315 400 475 506 635 1220 1288 1481 1577 2135", "structure_Å": "Si 1.49 6.96 1.44; Si 9.75 1.57 1.45; Si 3.74 2.49 1.44"}}, {"copies": 4, "per_nm²": 4.1, "each_further_copy_eV": {"rev-vdW-DF2": -0.88, "r²SCAN+rVV10": -0.85, "optB88-vdW": -0.82, "RPBE": -0.24, "range": "0.64 eV, 92% of their mean size (0.06 eV without RPBE)", "signs": "agree"}, "mean_of_all_copies_eV": {"rev-vdW-DF2": -0.97, "r²SCAN+rVV10": -0.99, "optB88-vdW": -0.86, "RPBE": -0.35}, "in_rev-vdW-DF2": {"copies_by_their_bonds": {"H to 1 Ti (×2); Si to 1 Si and 2 Ti": 3, "H to 1 Ti; Si to 2 Ti": 1}, "bonds_to_the_slab_Å": {"H–Ti": "1.91 to 1.99", "Si–Si": "2.32 to 2.33", "Si–Ti": "2.59 to 2.71"}, "to_the_nearest_other_copy_Å": "4.38 to 4.99", "mean_bader_charge_e": -0.46, "work_function_eV": 4.29, "largest_move_of_a_slab_atom_Å": 0.25, "the_last_copy_is_bonded": "H to 1 Ti (×2); Si to 1 Si and 2 Ti", "the_last_copy's_wavenumbers_cm-1": "159 204 317 421 483 512 629 1211 1278 1498 1602 2139", "structure_Å": "Si 7.33 5.28 1.59; Si 9.75 1.62 1.48; Si 3.76 2.51 1.45; Si 1.52 6.97 1.45"}}, {"copies": 5, "per_nm²": 5.1, "each_further_copy_eV": {"rev-vdW-DF2": -0.59, "r²SCAN+rVV10": -0.61, "optB88-vdW": -0.45, "RPBE": 0.07, "range": "0.68 eV, 158% of their mean size (0.16 eV without RPBE)", "signs": "differ, but only by RPBE's"}, "mean_of_all_copies_eV": {"rev-vdW-DF2": -0.89, "r²SCAN+rVV10": -0.92, "optB88-vdW": -0.78, "RPBE": -0.26}, "in_rev-vdW-DF2": {"copies_by_their_bonds": {"H to 1 Ti (×2); Si to 1 Si and 2 Ti": 2, "H to 1 Ti; Si to 2 Si and 2 Ti": 2, "H to 1 Ti; Si to 1 Si and 2 Ti": 1}, "bonds_to_the_slab_Å": {"H–Ti": "1.83 to 2.02", "Si–Si": "2.29 to 2.92", "Si–Ti": "2.64 to 2.71"}, "to_the_nearest_other_copy_Å": "2.65 to 4.07", "contacts_of_bonding_length_between_copies": {"Si–Si": 1}, "mean_bader_charge_e": -0.36, "work_function_eV": 4.59, "largest_move_of_a_slab_atom_Å": 0.19, "the_last_copy_is_bonded": "H to 1 Ti; Si to 2 Si and 2 Ti", "the_last_copy's_wavenumbers_cm-1": "163 248 249 484 523 639 740 915 989 1447 2013 2047", "structure_Å": "Si 0.26 9.30 1.50; Si 2.28 4.32 1.59; Si 9.74 1.57 1.48; Si 7.13 5.40 1.61; Si -1.18 5.50 1.58"}}, {"copies": 6, "per_nm²": 6.2, "each_further_copy_eV": {"rev-vdW-DF2": -0.11, "r²SCAN+rVV10": -0.05, "optB88-vdW": -0.06, "RPBE": 0.53, "range": "0.64 eV, 341% of their mean size (0.06 eV without RPBE)", "signs": "differ, but only by RPBE's"}, "mean_of_all_copies_eV": {"rev-vdW-DF2": -0.76, "r²SCAN+rVV10": -0.77, "optB88-vdW": -0.66, "RPBE": -0.13}, "in_rev-vdW-DF2": {"copies_by_their_bonds": {"H to 1 Ti; Si to 1 Si and 2 Ti": 6}, "bonds_to_the_slab_Å": {"H–Ti": "1.84 to 1.95", "Si–Si": "2.55 to 2.87", "Si–Ti": "2.65 to 2.74"}, "to_the_nearest_other_copy_Å": "2.67 to 3.78", "contacts_of_bonding_length_between_copies": {"Si–Si": 2}, "mean_bader_charge_e": -0.32, "work_function_eV": 5.0, "largest_move_of_a_slab_atom_Å": 0.17, "the_last_copy's_wavenumbers_cm-1": "136 214 241 383 509 654 772 912 1304 1492 2060 2075", "structure_Å": "Si -1.23 5.24 1.61; Si 1.04 0.80 1.61; Si 0.23 9.09 1.66; Si 2.50 4.64 1.66; Si 7.06 5.26 1.60; Si 9.34 0.81 1.60"}}, {"copies": 7, "per_nm²": 7.2, "each_further_copy_eV": {"rev-vdW-DF2": 0.34, "r²SCAN+rVV10": 0.34, "optB88-vdW": 0.34, "RPBE": 1.04, "range": "0.70 eV, 136% of their mean size (0.00 eV without RPBE)", "signs": "agree"}, "mean_of_all_copies_eV": {"rev-vdW-DF2": -0.6, "r²SCAN+rVV10": -0.61, "optB88-vdW": -0.52, "RPBE": 0.03}, "in_rev-vdW-DF2": {"copies_by_their_bonds": {"H to 1 Ti; Si to 1 Si and 2 Ti": 4, "Si to 1 Si": 1, "H to 1 Ti; Si to 2 Si and 2 Ti": 1, "H to 1 Ti; Si to 1 Si and 1 Ti": 1}, "bonds_to_the_slab_Å": {"H–Ti": "1.82 to 1.89", "Si–Si": "2.38 to 2.93", "Si–Ti": "2.64 to 2.75"}, "to_the_nearest_other_copy_Å": "2.62 to 3.62", "contacts_of_bonding_length_between_copies": {"Si–Si": 2}, "mean_bader_charge_e": -0.25, "work_function_eV": 4.89, "largest_move_of_a_slab_atom_Å": 0.21, "the_last_copy_is_bonded": "H to 1 Ti; Si to 1 Si and 1 Ti", "the_last_copy's_wavenumbers_cm-1": "162 165 284 363 507 633 703 928 1285 1669 2183 2195", "structure_Å": "Si 7.32 5.58 1.65; Si 0.01 8.69 1.55; Si -1.07 4.91 1.69; Si 9.39 0.84 1.58; Si 3.04 6.38 2.56; Si 1.04 0.93 1.56; Si 4.23 3.06 1.74"}}, {"copies": 8, "per_nm²": 8.2, "each_further_copy_eV": {"rev-vdW-DF2": 0.72, "r²SCAN+rVV10": 0.78, "optB88-vdW": 0.92, "RPBE": 1.58, "range": "0.86 eV, 86% of their mean size (0.20 eV without RPBE)", "signs": "agree"}, "mean_of_all_copies_eV": {"rev-vdW-DF2": -0.44, "r²SCAN+rVV10": -0.44, "optB88-vdW": -0.34, "RPBE": 0.23}, "in_rev-vdW-DF2": {"copies_by_their_bonds": {"H to 1 Ti; Si to 2 Si and 2 Ti": 3, "H to 1 Ti; Si to 1 Si and 1 Ti": 3, "Si to 1 Si": 1, "H to 1 Ti; Si to 1 Si and 2 Ti": 1}, "bonds_to_the_slab_Å": {"H–Ti": "1.81 to 1.96", "Si–Si": "2.38 to 2.92", "Si–Ti": "2.50 to 2.75"}, "to_the_nearest_other_copy_Å": "2.70 to 3.54", "contacts_of_bonding_length_between_copies": {"Si–Si": 1, "H–Si": 2}, "mean_bader_charge_e": -0.22, "work_function_eV": 4.55, "largest_move_of_a_slab_atom_Å": 0.18, "the_last_copy_is_bonded": "H to 1 Ti; Si to 2 Si and 2 Ti", "the_last_copy's_wavenumbers_cm-1": "210 244 302 499 592 728 824 1024 1346 1634 1701 2166", "structure_Å": "Si -0.02 8.66 1.54; Si 3.04 6.39 2.56; Si 1.13 1.01 1.47; Si 6.85 6.87 2.03; Si 9.42 0.70 1.50; Si 4.19 3.14 1.74; Si -0.32 4.56 2.01; Si 7.90 3.66 1.41"}}], "denser_layers": "With 9 copies DFT's relaxations left no such layer: a copy broke up (6 starts). So the last row is where the search ended, and a real layer may saturate before or after it.", "lower_structures": ["In rev-vdW-DF2, with 7 in the cell, a start in which a copy broke up ended 0.37 eV a cell lower, so that layer is at best metastable."], "whether_the_methods_agree_on_further_copies": {"margin_eV": 0.05, "on_each_member's_sign": {"agree": 6, "disagree": 2}, "on_each_pair's_order": {"agree": 23, "disagree": 0, "too_close_to_tell": 5}}, "run_times": ["a search for a fragment's layers with the learned potential PET-MAD (108 atoms): 5,490 s on 16 vCPUs (Intel Xeon).", "anneals by molecular dynamics, and relaxations with a learned potential, and not DFT, 10 runs (68 to 104 atoms): 72 to 126 s each on one shared H100.", "relaxations with a learned potential, and not DFT, 10 runs (68 to 104 atoms): 1 to 4 s each on one shared H100.", "rev-vdW-DF2 relaxation of a slab in our DFT code, 42 runs (64 to 104 atoms): 27 to 636 s each on 16 vCPUs (AMD EPYC, Intel Xeon).", "rev-vdW-DF2 single point on a slab in our DFT code, with a search for lower electronic states, 10 runs (64 to 96 atoms): 60 to 569 s each on 16 vCPUs (AMD EPYC, Intel Xeon).", "r²SCAN+rVV10 single point on a slab in our DFT code, with a search for lower electronic states, 9 runs (64 to 96 atoms): 95 to 346 s each on 16 vCPUs (AMD EPYC, Intel Xeon).", "optB88-vdW single point on a slab in our DFT code, with a search for lower electronic states, 9 runs (64 to 96 atoms): 27 to 124 s each on 16 vCPUs (AMD EPYC, Intel Xeon).", "RPBE single point on a slab in our DFT code, with a search for lower electronic states, 9 runs (64 to 96 atoms): 24 to 55 s each on 16 vCPUs (AMD EPYC, Intel Xeon).", "rev-vdW-DF2 force constants of an adsorbate by finite differences in our DFT code, 8 runs (68 to 96 atoms): 171 to 637 s each on 16 vCPUs (AMD EPYC, Intel Xeon)."]}